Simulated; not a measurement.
{"formula": "Cu4Te2SeS", "space_group": "I-42m", "property": "orbital make-up of the electronic states", "method": {"name": "r²SCAN, with Löwdin's projections of the states", "program": "our DFT code", "known_error": "In our tests on 61 crystals, our DFT code and VASP agreed within 0.05 eV on a centre and 1 point on a share nine times in ten, but another choice of orbitals often changes a share by 10 to 60% of itself, and typically moves a centre by 0.1 eV, or by 0.3 for an early metal's d and 0.7 for a metal's p."}, "notes": ["Our DFT code projects the states on free atoms' orbitals, made orthogonal by Löwdin's method, and our own script averages over energy, so counts and shares are approximate.", "A shell's centre is the mean energy of the middle 80% of its filled states, over all its element's atoms, and its marks are the means around their 10% and 90% points. Its count includes its share of the bonds, so a formally empty shell has one too.", "Energies are from the Fermi level, and states are counted down to −12 eV, or −17 for Te 5s, Te 5p, Se 4p and S 3p. A shell may have gaps between its marks, so its centre is a mean and needn't be a level. Weight in a distant band can pull a mark far out, and the centre too.", "Densities of states are of both spins, and are converged to about 5%, except beside narrow peaks and in dips. Those at the Fermi level are averaged over about 0.1 eV, so beside a steep edge they take in its tail.", "The rest of the states lies in shells that aren't named, such as most elements' outer s, or in no orbital, as between the atoms. Most metals' empty p shells aren't projected on, so their neighbours' counts and shares take in part of that weight.", "These states are calculated without spin–orbit coupling, which would split Se 4p and Te 5p."], "structure": {"cell": {"a": 5.49, "c": 11.411}, "sites": [["Cu", "8i", 0.24, 0.24, 0.3933], ["Te", "4d", 0, 0.5, 0.25], ["Se", "2a", 0, 0, 0], ["S", "2b", 0, 0, 0.5]], "relaxed_in": "r²SCAN", "starting_structure": "a calculated one from the Alexandria database"}, "values": {"filled_shells": {"Cu 3d": {"electrons_per_atom": 9.6, "centre_eV": -2.69, "lower_mark_eV": -4.1, "upper_mark_eV": -1.3}, "Te 5s": {"electrons_per_atom": 1.8, "centre_eV": -11.45, "lower_mark_eV": -11.8, "upper_mark_eV": -7.6}, "Te 5p": {"electrons_per_atom": 4.4, "centre_eV": -2.96, "lower_mark_eV": -5.1, "upper_mark_eV": -0.5}, "Se 4p": {"electrons_per_atom": 4.8, "centre_eV": -3.13, "lower_mark_eV": -5.1, "upper_mark_eV": -0.5}, "S 3p": {"electrons_per_atom": 4.9, "centre_eV": -3.61, "lower_mark_eV": -5.3, "upper_mark_eV": -0.6}}, "states_at_the_fermi_level_per_eV_per_atom": 0.62, "mean_states_per_eV_per_atom_in_ranges_from_the_fermi_level": {"−1.5 to 0 eV": 0.9, "−0.3 to 0 eV": 0.73, "0 to 0.3 eV": 0.52, "0 to 1.5 eV": 0.33}, "shares_at_the_fermi_level_percent": {"Te 5p": 39, "Cu 3d": 32, "Se 4p": 14, "S 3p": 10, "Te 5s": 1, "the rest": 5}, "states_at_the_fermi_level_per_eV_per_atom_of_its_element": {"Cu 3d": 0.39, "Te 5s": 0.016, "Te 5p": 0.96, "Se 4p": 0.7, "S 3p": 0.49}}, "ground_state": {"method": "r²SCAN", "program": "our DFT code", "energy_above_hull_meV_per_atom": 9, "magnetic_order": "none"}, "notes_on_the_results": {"notes": ["Within 1.5 eV of the Fermi level the density of states, per eV and atom and averaged over about 0.1 eV, is highest (1.02) at −1.30 eV. It stays above half of that from −2.88 to +0.18 eV, which reaches beyond those 1.5 eV. Within 1.5 eV of the Fermi level it is lowest (0.003) at the upper end of that range."]}, "run_times": {"this_property": ["Our DFT code, r²SCAN single point with density of states (8 atoms, 7×7×7 k-mesh, 13×13×13 k-mesh for the density of states): 24 s on 16 vCPUs (AMD EPYC)."]}}